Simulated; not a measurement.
{"material": "amorphous AlTaO₄ on Si₃Ge", "family": "amorphous insulators on silicon, germanium and other cubic channels", "design": {"channel": "Si3Ge", "host": "Al", "guest": "Ta", "share": 0.5, "nitrogen": 0}, "what": "one cell of amorphous AlTaO₄", "formula": "Al18Ta18O72", "method": "Quenched from the melt with the learned potential PET-MAD, which also gave the vibrations, and relaxed with its cell in r²SCAN (our DFT code). The gap with vibrations is from one snapshot, so its difference from the gap at rest is noisy. A gap is at Γ. It passes over one filled level for every 20 anions, and up to as many empty ones that are spread over fewer than ten atoms. The optical permittivity is from r²SCAN in VASP.", "check_against_measurements": {"summary": "This method failed its check, against internal photoemission from one group on 12 channels and photoemission from seven groups on silicon. Between channels, a change in the insulator's conduction edge over the channel's valence edge was 0.68 eV off (root mean square), where 0.5 was allowed and predicting no change gives 0.70. A change of insulator was 0.69 eV off for electrons, against 0.64, and 0.87 for holes, against 0.92. Without silica, both were about twice as far off as predicting no change. Against internal photoemission, the conduction edges of insulators other than silica lay 0.5 eV too low on silicon, on average, and 0.5 eV too high on germanium. Barriers for holes were 0.7 eV too high on average, and Al₂O₃'s and HfO₂'s on silicon 0.9 to 2.3 eV too high. Nine of the alloy channels weren't compared, SiGe among them. The channel's gap, which the barrier for electrons subtracts, is unchecked, as are the density, the permittivity and the bonds.", "properties": {}}, "caveats": ["By our own rule, a cell is partly crystallised if its cations' strongest Bragg peak is over half a perfect crystal's. Glassy ones have 0.15 to 0.4 of it, and some lie between.", "The hybrid's gaps of these glasses can miss those of real films by about 2 eV either way. Silica's is 9.9 eV against a measured 8.9 (Afanas'ev and Stesmans, 2000)."], "quench_ps": 14.1, "partly_crystallised": false, "density_g_cm3": 5.357, "optical_permittivity_zz": 3.327, "gap_ev": {"r2scan": 4.18, "hse06": 5.302, "dielectric_dependent_pbe0": 6.562, "dielectric_dependent_pbe0_with_vibrations": 6.392}, "cations": {"Al": {"anions_around": 4.5, "median_bond_angstrom": 1.803}, "Ta": {"anions_around": 5.778, "median_bond_angstrom": 1.987}}, "largest_force_left_ev_angstrom": 0.031, "structure_from_learned_potential": {"lattice_angstrom": [[11.516, 0.0, 0.0], [0.0, 11.516, 0.0], [0.0, 0.0, 11.516]], "sites_fractional": [["O", 0.1607, 0.4104, 0.6512], ["Al", 0.3153, 0.1116, 0.3319], ["O", 0.9389, 0.7158, 0.9329], ["O", 0.9728, 0.2973, 0.7113], ["Ta", 0.4337, 0.4673, 0.8978], ["Al", 0.357, 0.6549, 0.7383], ["O", 0.0786, 0.8529, 0.2341], ["O", 0.969, 0.0907, 0.8413], ["Al", 0.9708, 0.494, 0.4074], ["O", 0.7767, 0.8771, 0.599], ["O", 0.0439, 0.6519, 0.1734], ["O", 0.1467, 0.6675, 0.9829], ["Ta", 0.2795, 0.003, 0.0593], ["O", 0.091, 0.0052, 0.05], ["O", 0.0475, 0.6254, 0.405], ["O", 0.143, 0.0054, 0.6577], ["Al", 0.1639, 0.7469, 0.1324], ["Al", 0.7578, 0.1591, 0.1316], ["O", 0.5821, 0.8288, 0.7716], ["O", 0.4227, 0.132, 0.7588], ["O", 0.8906, 0.0669, 0.1903], ["O", 0.0459, 0.0364, 0.3901], ["O", 0.6664, 0.6703, 0.4549], ["O", 0.3218, 0.5068, 0.7698], ["O", 0.5935, 0.2366, 0.137], ["Al", 0.2271, 0.3763, 0.7909], ["Ta", 0.721, 0.4985, 0.8631], ["O", 0.5241, 0.4832, 0.0429], ["O", 0.8661, 0.4675, 0.8015], ["O", 0.9215, 0.4858, 0.5527], ["O", 0.8129, 0.7747, 0.3284], ["O", 0.7632, 0.6504, 0.1285], ["O", 0.1873, 0.2168, 0.7901], ["Ta", 0.4023, 0.072, 0.6124], ["Ta", 0.832, 0.4505, 0.166], ["Ta", 0.0418, 0.0282, 0.2179], ["O", 0.7896, 0.9945, 0.382], ["O", 0.9881, 0.8331, 0.4533], ["O", 0.3533, 0.3252, 0.8735], ["O", 0.8607, 0.9272, 0.9286], ["Ta", 0.2374, 0.3391, 0.5146], ["O", 0.123, 0.434, 0.889], ["Al", 0.5706, 0.7406, 0.9031], ["O", 0.243, 0.2498, 0.3542], ["O", 0.3266, 0.458, 0.4513], ["O", 0.4579, 0.1227, 0.3067], ["O", 0.7031, 0.6575, 0.9054], ["O", 0.0454, 0.6137, 0.7411], ["Ta", 0.9913, 0.4696, 0.6939], ["Al", 0.5478, 0.8566, 0.1136], ["O", 0.773, 0.1616, 0.985], ["Ta", 0.8902, 0.9521, 0.4963], ["Ta", 0.8126, 0.7735, 0.0091], ["Al", 0.0885, 0.718, 0.8453], ["O", 0.4827, 0.7213, 0.0666], ["O", 0.5544, 0.4593, 0.4829], ["Ta", 0.5895, 0.5888, 0.571], ["Ta", 0.1161, 0.5118, 0.0299], ["O", 0.2621, 0.8427, 0.0666], ["Al", 0.1446, 0.0521, 0.5092], ["O", 0.5075, 0.6185, 0.2921], ["O", 0.3504, 0.9334, 0.6694], ["Ta", 0.6519, 0.9392, 0.6805], ["Ta", 0.4097, 0.5924, 0.144], ["O", 0.6703, 0.0328, 0.1811], ["O", 0.5795, 0.4164, 0.8342], ["O", 0.3523, 0.2373, 0.5698], ["Ta", 0.6899, 0.6547, 0.2841], ["Al", 0.4533, 0.484, 0.3714], ["O", 0.435, 0.4262, 0.2313], ["O", 0.2909, 0.0414, 0.4674], ["Al", 0.8154, 0.0683, 0.8843], ["O", 0.4533, 0.9787, 0.1089], ["O", 0.4663, 0.6388, 0.8521], ["O", 0.2765, 0.6576, 0.1991], ["Ta", 0.0472, 0.158, 0.7053], ["Al", 0.5307, 0.1027, 0.1804], ["O", 0.5559, 0.0217, 0.576], ["Al", 0.2236, 0.9087, 0.761], ["Al", 0.0117, 0.9649, 0.9237], ["Al", 0.319, 0.1627, 0.8688], ["O", 0.8081, 0.2958, 0.1839], ["O", 0.3171, 0.5215, 0.0167], ["O", 0.243, 0.7495, 0.768], ["O", 0.9352, 0.0707, 0.5995], ["Al", 0.7562, 0.9176, 0.2494], ["O", 0.6702, 0.476, 0.2338], ["O", 0.0976, 0.394, 0.4273], ["Ta", 0.9762, 0.7285, 0.3081], ["O", 0.1235, 0.1985, 0.5533], ["O", 0.9677, 0.4052, 0.275], ["O", 0.684, 0.5599, 0.6944], ["O", 0.7492, 0.4422, 0.0119], ["Al", 0.5671, 0.3841, 0.1565], ["O", 0.7185, 0.0503, 0.7689], ["O", 0.6452, 0.8462, 0.9939], ["O", 0.6291, 0.8155, 0.2376], ["O", 0.2322, 0.042, 0.2208], ["O", 0.0715, 0.1958, 0.1958], ["O", 0.849, 0.5665, 0.3134], ["O", 0.3349, 0.1555, 0.0216], ["Ta", 0.1168, 0.3279, 0.2686], ["O", 0.0853, 0.8704, 0.8355], ["O", 0.4492, 0.6569, 0.6152], ["O", 0.8561, 0.8555, 0.1409], ["O", 0.9631, 0.4736, 0.0578], ["O", 0.2663, 0.0053, 0.8832], ["O", 0.1808, 0.4217, 0.1562]]}, "structure_after_r2scan": {"lattice_angstrom": [[11.518, 0.069, 0.067], [0.069, 11.484, -0.077], [0.067, -0.077, 11.47]], "sites_fractional": [["O", 0.1594, 0.4095, 0.6529], ["Al", 0.3145, 0.1116, 0.329], ["O", 0.9407, 0.7155, 0.9337], ["O", 0.9704, 0.2988, 0.7113], ["Ta", 0.4336, 0.4648, 0.8975], ["Al", 0.3584, 0.6524, 0.7386], ["O", 0.0785, 0.8526, 0.2303], ["O", 0.9675, 0.0902, 0.8409], ["Al", 0.9701, 0.495, 0.4091], ["O", 0.7792, 0.8768, 0.6005], ["O", 0.0488, 0.6506, 0.169], ["O", 0.1503, 0.6708, 0.9808], ["Ta", 0.2791, 0.0032, 0.0553], ["O", 0.0919, 0.0044, 0.0482], ["O", 0.0472, 0.6254, 0.401], ["O", 0.1403, 0.0034, 0.6547], ["Al", 0.167, 0.7505, 0.1301], ["Al", 0.7575, 0.1609, 0.1333], ["O", 0.5833, 0.8233, 0.7723], ["O", 0.4218, 0.1284, 0.7542], ["O", 0.8909, 0.0703, 0.1906], ["O", 0.0449, 0.0381, 0.3888], ["O", 0.6694, 0.6689, 0.4579], ["O", 0.3223, 0.505, 0.7693], ["O", 0.593, 0.2379, 0.1359], ["Al", 0.2256, 0.3775, 0.7927], ["Ta", 0.7197, 0.4932, 0.8663], ["O", 0.5255, 0.4853, 0.0417], ["O", 0.868, 0.4706, 0.8067], ["O", 0.9195, 0.4879, 0.5545], ["O", 0.8113, 0.7774, 0.3306], ["O", 0.7643, 0.6515, 0.1296], ["O", 0.1852, 0.2173, 0.7909], ["Ta", 0.4028, 0.0679, 0.6065], ["Ta", 0.8318, 0.4498, 0.1688], ["Ta", 0.0411, 0.0298, 0.2176], ["O", 0.7888, 0.9986, 0.3839], ["O", 0.9896, 0.8354, 0.4493], ["O", 0.3511, 0.3238, 0.8728], ["O", 0.8599, 0.928, 0.9302], ["Ta", 0.2384, 0.3384, 0.5138], ["O", 0.1215, 0.4391, 0.891], ["Al", 0.5711, 0.7371, 0.9044], ["O", 0.2426, 0.2503, 0.353], ["O", 0.328, 0.4574, 0.4532], ["O", 0.4572, 0.1242, 0.3055], ["O", 0.7037, 0.6532, 0.9071], ["O", 0.0458, 0.6158, 0.7386], ["Ta", 0.9914, 0.4713, 0.6944], ["Al", 0.5472, 0.8563, 0.1144], ["O", 0.7755, 0.1651, 0.9866], ["Ta", 0.8888, 0.9536, 0.4966], ["Ta", 0.8127, 0.7731, 0.0107], ["Al", 0.0914, 0.7182, 0.844], ["O", 0.4861, 0.72, 0.0673], ["O", 0.5576, 0.4565, 0.4807], ["Ta", 0.5923, 0.5844, 0.5724], ["Ta", 0.1144, 0.5173, 0.0351], ["O", 0.2683, 0.8426, 0.0627], ["Al", 0.1443, 0.0506, 0.5071], ["O", 0.5049, 0.6228, 0.2977], ["O", 0.3483, 0.9311, 0.6634], ["Ta", 0.6511, 0.9362, 0.6828], ["Ta", 0.4107, 0.5932, 0.1465], ["O", 0.6712, 0.0347, 0.1818], ["O", 0.5794, 0.4087, 0.8362], ["O", 0.3524, 0.2352, 0.5678], ["Ta", 0.6874, 0.6579, 0.2872], ["Al", 0.4546, 0.4862, 0.3733], ["O", 0.4374, 0.4297, 0.2313], ["O", 0.2904, 0.0393, 0.4629], ["Al", 0.8135, 0.0687, 0.8845], ["O", 0.4545, 0.98, 0.1075], ["O", 0.4661, 0.6358, 0.8525], ["O", 0.2776, 0.6631, 0.201], ["Ta", 0.0462, 0.1591, 0.7053], ["Al", 0.5306, 0.1045, 0.1778], ["O", 0.5573, 0.0151, 0.5736], ["Al", 0.2218, 0.9074, 0.7567], ["Al", 0.0099, 0.9654, 0.9232], ["Al", 0.318, 0.1617, 0.8657], ["O", 0.8038, 0.2966, 0.1912], ["O", 0.3179, 0.5219, 0.0197], ["O", 0.2436, 0.7486, 0.7662], ["O", 0.9323, 0.0733, 0.5994], ["Al", 0.7547, 0.919, 0.2519], ["O", 0.6687, 0.4813, 0.236], ["O", 0.0985, 0.3958, 0.4282], ["Ta", 0.9751, 0.7289, 0.3066], ["O", 0.1236, 0.1979, 0.5533], ["O", 0.9654, 0.4034, 0.2789], ["O", 0.6825, 0.5498, 0.6968], ["O", 0.7479, 0.4388, 0.0163], ["Al", 0.5706, 0.387, 0.1541], ["O", 0.7135, 0.0489, 0.7728], ["O", 0.646, 0.8449, 0.9945], ["O", 0.627, 0.8179, 0.24], ["O", 0.2314, 0.0419, 0.2186], ["O", 0.0719, 0.1963, 0.1937], ["O", 0.85, 0.5699, 0.3131], ["O", 0.338, 0.1536, 0.0186], ["Ta", 0.1159, 0.3289, 0.2677], ["O", 0.0835, 0.8704, 0.8326], ["O", 0.4504, 0.6526, 0.6142], ["O", 0.8566, 0.8566, 0.1429], ["O", 0.9628, 0.4713, 0.0616], ["O", 0.2651, 0.0048, 0.879], ["O", 0.1809, 0.4231, 0.1569]]}, "run_times": ["r²SCAN and HSE06 on the channel's crystal in our DFT code (8 atoms): 120 s on 16 vCPUs (Intel Xeon).", "melt, quench and vibrations of the glass with PET-MAD, 6 runs (108 atoms): 1,697 to 1,790 s each on 4 vCPUs (AMD EPYC).", "r²SCAN relaxation of the glass in our DFT code, 6 runs (108 atoms): 125 to 575 s each on 16 vCPUs (AMD EPYC).", "levels of the glass in our DFT code, once with HSE06 and twice with dielectric-dependent PBE0, 6 runs (108 atoms): 189 to 618 s each on 16 vCPUs (AMD EPYC, Intel Xeon).", "melt and quench of the insulator on the channel with PET-MAD, 10 runs (224 atoms): 585 to 1,493 s each on 16 vCPUs (AMD EPYC, Intel Xeon).", "r²SCAN relaxation of the stack in our DFT code, 10 runs (224 atoms): 137 to 321 s each on 16 vCPUs (AMD EPYC, Intel Xeon)."]}